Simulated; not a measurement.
{"formula": "Fe14NiIr", "space_group": "Cmmm", "property": "relaxed structure and formation energy", "method": {"name": "r²SCAN", "program": "dft", "known_error": "On magnetic metals in our tests, it missed measured formation enthalpies by 0.08 eV per atom and volumes by 2% on average. Its competing phases and elements may have used any of our builds. Put on one zero, their energies agreed within 0.13 meV per atom in nine of ten, but about one magnetic run in fifty ended in another state."}, "notes": ["A learned potential took the relaxation's first steps, and DFT finished it. No distortion of lower symmetry was looked for, except any that an order of spins or orbitals brings, so the crystal may be unstable against one.", "The values with spin–orbit coupling rest on a further run, with no atom moved and the spins started along c. All the others leave it out.", "The hull is built from a list of measured and predicted phases of these elements, in the same method. Most of those were relaxed by a learned potential and then loosely by DFT, which in a few left the potential's cell as it was.", "In our tests the cohesive energies of 22 transition metals missed by 0.4 eV per atom on average, and a compound carries its elements' errors in proportion.", "The states at the Fermi level are averaged over about 0.1 eV.", "A label such as Fe1 counts that element's sites, in the structure's order.", "The formation energy is relative to ferromagnetic bcc Fe, ferromagnetic fcc Ni and fcc Ir.", "Our list of phases has no other structure of this formula, so none was compared.", "r²SCAN puts the magnetic metals Cr, Fe and Co too low in energy beside many of their compounds, so one that has been made can seem unstable, most of all where that element is among its competing phases. In our tests, the formation energies of CoSb, Co₂P, Zr₂Co, HfCo₂, FeGe, FeSi and Cr₃Si lay about 0.1 to 0.2 eV per atom above measured ones, but those of Pt's alloys with Cr or Fe (CrPt₃, FePt, FePt₃ and Fe₃Pt) lay about as far below.", "The magnetic orders were compared without spin–orbit coupling, which is strong on Ir, and can change which is lowest.", "r²SCAN can give a metal moments that are too large, or that the real one lacks, and can choose the wrong order."], "values": {"formation_energy_eV_per_atom": -0.063, "energy_above_hull_meV_per_atom": 8, "cohesive_energy_eV_per_atom": 4.88, "band_gap_eV": 0.0, "states_at_fermi_level_per_eV_per_atom": 0.48, "unenhanced_sommerfeld_coefficient_mJ_per_K2_per_mol_of_atoms": 1.12, "density_g_per_cm3": 8.97, "volume_Å3_per_atom": 11.94, "magnetic_order": "ferromagnetic", "kind_of_order_is_decided_in_this_method": true, "net_moment_μB_per_formula_unit": 39.66, "formation_energy_with_spin_orbit_eV_per_atom": -0.063, "band_gap_with_spin_orbit_eV": 0.0, "states_at_fermi_level_with_spin_orbit_per_eV_per_atom": 0.49, "dimensions_of_bonding": 3, "is_polar": false, "nearest_neighbours_Å": {"Fe–Fe": 2.44, "Fe–Ir": 2.5, "Fe–Ni": 2.5}, "neighbours": {"Fe1, Fe2 and Fe3": "14 Fe (8 at 2.44 to 2.50 and 6 at 2.86 to 2.88 Å)", "Fe4": "10 Fe (4 at 2.49, 2 at 2.87 and 4 at 2.91 Å), 2 Ni at 2.50 Å and 2 Ir at 2.50 Å", "Fe5": "12 Fe (8 at 2.48 to 2.51 and 4 at 2.87 to 2.88 Å), 1 Ir at 2.89 Å and 1 Ni at 2.89 Å", "Fe6": "12 Fe (6 at 2.44 to 2.51 and 6 at 2.84 to 2.91 Å), 1 Ni at 2.51 Å and 1 Ir at 2.53 Å", "Ni": "12 Fe (4 at 2.50, 4 at 2.51 and 4 at 2.89 Å) and 2 Ir at 2.87 Å", "Ir": "12 Fe (4 at 2.50, 4 at 2.53 and 4 at 2.89 Å) and 2 Ni at 2.87 Å"}, "lowest_mixture_of_other_formulas": [{"formula": "Fe8Ni", "space_group": "I4/mmm", "share_of_atoms": 0.562, "formation_energy_eV_per_atom": -0.044, "structure_is_from": "Alexandria"}, {"formula": "Fe7Ir", "space_group": "Im-3m", "share_of_atoms": 0.312, "formation_energy_eV_per_atom": -0.096, "structure_is_by_analogy": true}, {"formula": "Fe13Ir3", "space_group": "P4/mmm", "share_of_atoms": 0.125, "formation_energy_eV_per_atom": -0.133, "structure_is_by_analogy": true}], "energy_above_that_mixture_meV_per_atom": 8}, "structure": {"cell": {"a": 5.745, "b": 8.192, "c": 8.121}, "sites": [["Fe", "2a", 0, 0, 0], ["Fe", "2b", 0.5, 0, 0], ["Fe", "4e", 0.25, 0.25, 0], ["Fe", "4f", 0.25, 0.25, 0.5], ["Fe", "8n", 0, 0.2498, 0.2489], ["Fe", "8o", 0.2529, 0, 0.2451], ["Ni", "2c", 0.5, 0, 0.5], ["Ir", "2d", 0, 0, 0.5]], "relaxed_in": "r²SCAN", "before_relaxation": {"source": "a calculated one from the Alexandria database", "space_group": "Cmmm", "cell": {"a": 5.729, "b": 8.159, "c": 8.141}, "sites": [["Fe", "2a", 0, 0, 0], ["Fe", "2b", 0.5, 0, 0], ["Fe", "4e", 0.25, 0.25, 0], ["Fe", "4f", 0.25, 0.25, 0.5], ["Fe", "8n", 0, 0.2497, 0.249], ["Fe", "8o", 0.2531, 0, 0.2444], ["Ni", "2c", 0.5, 0, 0.5], ["Ir", "2d", 0, 0, 0.5]]}}, "run_times": {"relaxation_and_ground_state": ["The learned potential PET-OMat, first guess at the structure, which DFT may not use (16 atoms): 8 s on 4 vCPUs (AMD EPYC).", "r²SCAN single point, 2 runs (16 atoms): 25 s (48 k-points, spin-polarised) and 46 s (256 k-points, light settings) on 4 vCPUs (Intel Xeon).", "r²SCAN single point, 36 runs (spin-polarised): from 9 s (16 atoms, 256 k-points, light settings) to 2.8 min (16 atoms, 1,024 k-points) on 16 vCPUs, summing to 20 min.", "r²SCAN relaxation, 5 runs (16 atoms, spin-polarised): from 42 s (240 k-points, 5 steps) to 6.4 min (1,024 k-points, 4 steps) on 16 vCPUs, summing to 11 min.", "r²SCAN single point with band energies (16 atoms, 1,024 k-points, bands at 193 k-points, spin-polarised): 2.2 min on 16 vCPUs (Intel Xeon).", "r²SCAN single point with density of states (16 atoms, 108 k-points, 864-point k-mesh for the density of states, spin-polarised): 37 s on 16 vCPUs (Intel Xeon).", "r²SCAN+SOC single point with density of states (16 atoms, 108 k-points, 864-point k-mesh for the density of states): 2.9 min on 16 vCPUs (Intel Xeon).", "Together these used 10 vCPU-hours."]}}